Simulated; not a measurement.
{"formula": "CaRhIr2Al4", "space_group": "R-3m", "property": "orbital make-up of the electronic states", "method": {"name": "r²SCAN, with Löwdin's projections of the states", "program": "our DFT code", "known_error": "In our tests on 61 crystals, our DFT code and VASP agreed within 0.05 eV on a centre and 1 point on a share nine times in ten, but another choice of orbitals often changes a share by 10 to 60% of itself, and typically moves a centre by 0.1 eV, or by 0.3 for an early metal's d and 0.7 for a metal's p."}, "notes": ["Our DFT code projects the states on free atoms' orbitals, made orthogonal by Löwdin's method, and our own script averages over energy, so counts and shares are approximate.", "A shell's centre is the mean energy of the middle 80% of its filled states, over all its element's atoms, and its marks are the means around their 10% and 90% points. Its count includes its share of the bonds, so a formally empty shell has one too.", "Energies are from the Fermi level, and states are counted down to −12 eV, or −17 for Al 3p. A shell may have gaps between its marks, so its centre is a mean and needn't be a level. Weight in a distant band can pull a mark far out, and the centre too.", "Densities of states are of both spins, and are converged to about 5%, except beside narrow peaks and in dips. Those at the Fermi level are averaged over about 0.1 eV, so beside a steep edge they take in its tail.", "The rest of the states lies in shells that aren't named, such as most elements' outer s, or in no orbital, as between the atoms. Most metals' empty p shells aren't projected on, so their neighbours' counts and shares take in part of that weight.", "The empty d shell of Ca is projected on for the shares, and not for the counts.", "The d shell of Ca is wide enough to take in part of the neighbours' states, so its weight at the Fermi level can be too high.", "These states are calculated without spin–orbit coupling, which would split Ir 5d."], "values": {"filled_shells": {"Rh 4d": {"electrons_per_atom": 8.5, "centre_eV": -3.63, "lower_mark_eV": -6.2, "upper_mark_eV": -1.8}, "Ir 5d": {"electrons_per_atom": 8.3, "centre_eV": -3.23, "lower_mark_eV": -5.5, "upper_mark_eV": -1.6}, "Al 3p": {"electrons_per_atom": 2.2, "centre_eV": -3.97, "lower_mark_eV": -7.9, "upper_mark_eV": -1.0}}, "states_at_the_fermi_level_per_eV_per_atom": 0.13, "mean_states_per_eV_per_atom_in_ranges_from_the_fermi_level": {"−1.5 to 0 eV": 0.33, "−0.3 to 0 eV": 0.16, "0 to 0.3 eV": 0.22, "0 to 1.5 eV": 0.43}, "shares_at_the_fermi_level_percent": {"Al 3p": 40, "Ir 5d": 22, "Rh 4d": 12, "Ca 3d": 9, "the rest": 17}, "states_at_the_fermi_level_per_eV_per_atom_of_its_element": {"Ca 3d": 0.09, "Rh 4d": 0.12, "Ir 5d": 0.11, "Al 3p": 0.1}}, "structure": {"cell": {"a": 4.204, "c": 26.202}, "sites": [["Ca", "3a", 0, 0, 0], ["Rh", "3b", 0, 0, 0.5], ["Ir", "6c", 0, 0, 0.2357], ["Al", "6c", 0, 0, 0.133], ["Al", "6c", 0, 0, 0.4072]], "relaxed_in": "r²SCAN", "starting_structure": "a calculated one from the Alexandria database"}, "ground_state": {"method": "r²SCAN", "program": "our DFT code", "energy_above_hull_meV_per_atom": 70, "magnetic_order": "none"}, "notes_on_the_results": {"notes": ["Within 1.5 eV of the Fermi level the density of states, per eV and atom and averaged over about 0.1 eV, is highest (0.71) at the lower end of that range. Within 1.5 eV of the Fermi level it is lowest (0.12) at +0.05 eV."]}, "run_times": {"this_property": ["Our DFT code, r²SCAN single point with density of states, 2 runs (8 atoms, 10×10×10 k-mesh, 18×18×18 k-mesh for the density of states): 23 s each on 16 vCPUs (AMD EPYC).", "Of these, the runs added for the analysis of the shells (methods run: r²SCAN) used 6.1 vCPU-minutes.", "Of these, the runs added for the analysis of the Fermi level (methods run: r²SCAN) used 6.1 vCPU-minutes.", "A calculation may also rest on runs that weren't added for it."]}}